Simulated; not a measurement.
{"material": "amorphous SiO₂/largely crystalline HfO₂ with an oxide layer of 50% Ba and 50% Y, at 3.6×10¹⁴ cations/cm²", "family": "thinner and thicker dipole layers between amorphous silica and largely crystalline hafnia", "design": {"dopant": "Y", "codopant": "Ba", "share": 50, "cations": 4}, "added_cations_1e14_per_cm2": {"Ba": 1.81, "Y": 1.81}, "method": "Learned potentials made this structure. NEP89 quenched the two films, and PET-MAD relaxed them, and then, with every mass set to 25 u, melted the middle of the stack at 5000 K, held it at 3200 K for 4.5 ps, cooled it to 1400 K in 9 ps and then to 100 K, and relaxed it. r²SCAN at 500 eV (PAW, Γ point, dipole correction) then relaxed it for up to 12 steps, towards 0.12 eV/Å. Atoms tagged 0 stayed where the potentials put them, and those tagged 2 moved as one body. The undoped stacks' and crystalline oxides' values were calculated beforehand in the DFT code, with the same PAW files. A threshold shift is the vacuum step of a blank, which is the same stack with a layer of HfO₂, less this stack's. The blank's layer has as many cations as this one. What HSE06 adds to the blank is taken from a blank with eight. No cell was tested for whether bonds still join the silica to the hafnia.", "check_against_measurements": "At this dose the method failed its check. With La, Al and Y, mean shifts from the blank were 0.165 V off, where predicting no shift gives 0.166, though the three came out in the measured order. From the stack with no layer, which wasn't the check's zero, they were 0.05 V off. The measured values were interpolated or scaled from other doses, and the other elements and quantities are unchecked at this one. No measured shift was compared for Ba. Measured with Y alone, in other stacks: −0.14 V for 0.1 nm of its oxide, and −0.22 V for 0.7 nm (Zheng et al., IEEE Transactions on Electron Devices, 2022).", "limits": "There is no silicon channel, gate metal or fixed charge, and the layer was put at the interface by hand. The potentials have no explicit long-range electrostatics. PET-MAD's energies favour large dipoles more than r²SCAN's do, so it probably exaggerates differences between layers. The slab's free faces can set its gap. The melt's height is fixed by an assumed volume for each oxide, which the added thickness mostly repeats.", "note": "This is one small glass. Its step scatters from glass to glass by 0.6 to 1.2 V, depending on the layer, so only the mean of many is a prediction. A state's shares are as the DFT code divides it among the atoms, and another division would give other shares.", "zero_of_the_shifts": "The blank only adds HfO₂ to HfO₂, which should shift nothing, yet its vacuum step lies 0.21 ± 0.05 V from that of the stack with no layer, for an unknown cause. So the zero of these shifts is unsure by about that much, and those from the blank were mostly more negative than the measured ones.", "threshold_shift_of_all_cells_V": {"mean": -0.535, "standard_error": 0.074, "cells": 128, "mean_from_the_stack_with_no_layer": -0.322}, "r2SCAN": {"vacuum_step_hafnia_less_silica_eV": 0.492, "slab_gap_eV": 3.491, "highest_filled_state_shares": {"O": 0.96, "Si": 0.0, "Hf": 0.04, "Y": 0.0, "Ba": 0.0}, "lowest_empty_state_shares": {"O": 0.65, "Si": 0.31, "Hf": 0.02, "Y": 0.01, "Ba": 0.01}, "threshold_shift_V": -1.491, "largest_force_left_eV_per_angstrom": 0.095, "dopants": {"Ba": {"effective_coordination_number": 6.19, "oxygen_bond_angstrom": 2.773, "share_of_its_oxygens_on_Si": 0.6, "share_of_its_oxygens_on_Hf": 0.6}, "Y": {"effective_coordination_number": 5.52, "oxygen_bond_angstrom": 2.27, "share_of_its_oxygens_on_Si": 0.09, "share_of_its_oxygens_on_Hf": 0.91}}, "Si_O_Si_bridges": 45, "oxygens_on_one_Si": 6, "O_O_bonds": 0}, "structure_from_the_learned_potentials": {"cell_angstrom": [10.5, 10.5, 28.0], "elements": "O O Si O O O O Si Si O O Si O O O Si O O Si Si Si O O Si O O O Si O O Si Si O O O O O Si Si O O O Si Si O O Si O O Si O O O O O O O O O Si O Si Si O O O O Si Si O O Si O Hf O Hf O Hf Hf O O Hf Hf O O O O Hf O O O O O O O Hf O Hf O Hf O Hf O O Hf O O Hf O O O Hf O Hf O O O O O Hf O O O Hf O O O O Hf Hf O Hf Hf Hf O O O Hf O O O O O Hf Y O O O O Ba Ba O Y", "tags": "011101000101001110010010000011001100010010101110111010100001101011110111112211121121222211222112111112122111222222221111121112121221121222211222111111111", "positions_angstrom": [[2.293, 9.936, 7.186], [7.758, 0.51, 10.096], [4.447, 5.757, 14.634], [3.367, 4.72, 11.031], [10.026, 10.475, 7.391], [9.66, 7.178, 12.085], [7.614, 9.796, 6.082], [3.198, 8.731, 6.591], [0.568, 2.601, 8.659], [6.847, 2.024, 15.527], [9.346, 1.275, 5.294], [3.847, 1.148, 11.176], [1.461, 1.271, 8.666], [9.196, 4.045, 5.425], [5.831, 3.807, 11.905], [6.766, 5.881, 9.642], [7.189, 7.584, 12.748], [6.15, 9.936, 8.238], [1.002, 10.329, 8.085], [7.408, 3.879, 11.439], [3.392, 6.002, 7.468], [3.493, 7.612, 7.744], [8.075, 5.157, 12.214], [0.441, 7.893, 5.791], [5.853, 1.203, 6.276], [0.282, 7.858, 7.433], [1.754, 5.787, 7.534], [6.083, 5.442, 6.733], [7.888, 6.922, 10.17], [5.06, 0.237, 10.467], [0.398, 6.431, 8.243], [9.341, 2.633, 6.215], [7.333, 4.367, 9.87], [3.678, 2.418, 10.144], [2.081, 8.043, 5.519], [0.166, 2.857, 7.117], [4.703, 9.292, 6.11], [3.114, 3.876, 9.666], [6.062, 10.117, 6.621], [10.09, 9.16, 5.21], [4.571, 5.941, 12.986], [6.029, 2.026, 8.737], [1.489, 5.876, 14.339], [9.2, 10.286, 5.986], [0.836, 9.471, 9.435], [1.528, 3.737, 9.314], [1.025, 10.038, 10.931], [9.614, 5.577, 7.647], [10.177, 0.445, 11.322], [4.804, 5.066, 11.674], [9.746, 2.353, 9.564], [6.267, 6.156, 8.176], [1.56, 7.231, 15.246], [4.55, 5.86, 6.266], [4.302, 1.191, 12.708], [10.116, 6.56, 5.279], [7.469, 5.895, 5.96], [5.995, 3.833, 6.737], [8.076, 2.392, 7.194], [6.265, 0.555, 9.413], [2.406, 0.344, 11.173], [9.087, 5.544, 6.071], [9.001, 1.419, 10.66], [3.85, 4.76, 8.437], [1.222, 8.628, 11.736], [2.921, 5.076, 14.734], [5.507, 6.122, 10.649], [0.67, 7.091, 11.53], [6.465, 2.39, 7.219], [8.246, 2.507, 11.65], [0.599, 6.6, 9.905], [8.138, 6.782, 11.779], [6.331, 5.235, 18.93], [4.585, 0.837, 18.713], [4.601, 0.625, 20.781], [8.093, 1.887, 22.36], [1.231, 9.504, 17.093], [1.061, 5.748, 18.657], [10.434, 3.201, 15.915], [6.339, 3.038, 22.788], [5.837, 5.054, 15.062], [6.258, 9.102, 17.299], [9.839, 4.472, 21.257], [2.787, 1.888, 18.23], [4.6, 5.875, 20.775], [9.846, 0.596, 22.734], [1.09, 0.63, 20.776], [4.595, 7.134, 22.357], [4.4, 4.812, 17.127], [8.018, 10.267, 17.254], [9.849, 8.288, 22.787], [8.096, 8.603, 20.973], [4.598, 8.602, 20.968], [6.069, 9.867, 19.1], [5.67, 2.416, 18.212], [4.594, 1.887, 22.36], [2.843, 4.684, 19.149], [4.396, 6.061, 18.647], [9.619, 1.715, 14.782], [6.134, 3.566, 16.648], [8.123, 4.511, 16.861], [1.091, 1.888, 22.358], [2.911, 10.012, 19.188], [1.09, 3.354, 20.967], [1.092, 7.138, 22.353], [6.484, 9.794, 15.017], [1.463, 6.227, 12.678], [8.098, 0.455, 15.417], [6.35, 0.597, 22.731], [4.593, 3.349, 20.965], [2.842, 5.845, 22.719], [9.846, 9.724, 21.26], [8.089, 5.88, 20.776], [2.842, 4.468, 21.254], [8.09, 3.353, 20.969], [1.084, 5.878, 20.773], [4.362, 2.709, 15.815], [4.297, 7.32, 15.061], [7.766, 7.594, 17.367], [9.61, 8.882, 17.419], [4.638, 10.327, 16.939], [2.843, 8.285, 22.785], [1.094, 4.4, 17.164], [2.898, 3.426, 16.972], [10.067, 6.984, 17.999], [6.344, 5.845, 22.733], [2.503, 7.014, 17.993], [6.343, 8.287, 22.79], [2.963, 8.275, 16.35], [6.349, 9.72, 21.262], [8.101, 0.63, 20.778], [1.208, 0.478, 18.648], [8.238, 5.766, 18.471], [6.342, 4.472, 21.259], [0.156, 1.546, 17.247], [9.841, 3.039, 22.787], [2.843, 0.596, 22.727], [8.095, 7.135, 22.361], [2.842, 3.036, 22.785], [0.182, 4.943, 14.681], [10.053, 9.816, 19.108], [1.095, 8.604, 20.963], [9.84, 5.846, 22.729], [2.846, 9.72, 21.26], [4.731, 0.877, 14.89], [1.71, 2.504, 15.445], [2.943, 9.868, 14.948], [9.631, 9.463, 15.416], [9.798, 4.7, 19.177], [8.264, 6.408, 14.895], [4.913, 8.623, 12.779], [4.849, 7.695, 17.571], [0.959, 0.31, 15.296]]}, "structure_after_r2SCAN": {"cell_angstrom": [10.5, 10.5, 28.0], "elements": "O O Si O O O O Si Si O O Si O O O Si O O Si Si Si O O Si O O O Si O O Si Si O O O O O Si Si O O O Si Si O O Si O O Si O O O O O O O O O Si O Si Si O O O O Si Si O O Si O Hf O Hf O Hf Hf O O Hf Hf O O O O Hf O O O O O O O Hf O Hf O Hf O Hf O O Hf O O Hf O O O Hf O Hf O O O O O Hf O O O Hf O O O O Hf Hf O Hf Hf Hf O O O Hf O O O O O Hf Y O O O O Ba Ba O Y", "tags": "011101000101001110010010000011001100010010101110111010100001101011110111112211121121222211222112111112122111222222221111121112121221121222211222111111111", "positions_angstrom": [[2.293, 9.936, 7.186], [7.743, 0.55, 10.106], [4.198, 6.045, 14.616], [3.32, 4.696, 11.035], [10.026, 10.475, 7.391], [9.568, 7.391, 11.989], [7.614, 9.796, 6.082], [3.198, 8.731, 6.591], [0.568, 2.601, 8.659], [6.583, 2.391, 15.447], [9.346, 1.275, 5.294], [3.804, 1.211, 11.072], [1.461, 1.271, 8.666], [9.196, 4.045, 5.425], [5.795, 3.96, 11.998], [6.688, 5.919, 9.667], [7.072, 7.717, 12.663], [6.15, 9.936, 8.238], [1.002, 10.329, 8.085], [7.36, 3.986, 11.487], [3.392, 6.002, 7.468], [3.493, 7.612, 7.744], [8.06, 5.286, 12.19], [0.441, 7.893, 5.791], [5.853, 1.203, 6.276], [0.282, 7.858, 7.433], [1.754, 5.787, 7.534], [6.083, 5.442, 6.733], [7.799, 6.989, 10.132], [5.025, 0.255, 10.43], [0.398, 6.431, 8.243], [9.341, 2.633, 6.215], [7.252, 4.408, 9.902], [3.671, 2.428, 9.995], [2.081, 8.043, 5.519], [0.166, 2.857, 7.117], [4.703, 9.292, 6.11], [3.091, 3.899, 9.652], [6.062, 10.117, 6.621], [10.09, 9.16, 5.21], [4.341, 6.111, 12.94], [6.029, 2.026, 8.737], [1.252, 6.152, 14.247], [9.2, 10.286, 5.986], [0.787, 9.497, 9.432], [1.505, 3.757, 9.297], [0.983, 10.104, 10.918], [9.614, 5.577, 7.647], [10.148, 0.523, 11.324], [4.712, 5.17, 11.714], [9.73, 2.383, 9.55], [6.267, 6.156, 8.176], [1.288, 7.572, 15.032], [4.55, 5.86, 6.266], [4.236, 1.392, 12.579], [10.116, 6.56, 5.279], [7.469, 5.895, 5.96], [5.995, 3.833, 6.737], [8.076, 2.392, 7.194], [6.257, 0.562, 9.415], [2.377, 0.395, 11.1], [9.087, 5.544, 6.071], [8.964, 1.495, 10.668], [3.85, 4.76, 8.437], [1.195, 8.704, 11.709], [2.656, 5.361, 14.718], [5.4, 6.17, 10.621], [0.58, 7.198, 11.475], [6.465, 2.39, 7.219], [8.19, 2.591, 11.634], [0.558, 6.643, 9.875], [8.06, 6.909, 11.741], [5.975, 5.646, 18.766], [4.209, 1.26, 18.542], [4.246, 1.125, 20.602], [7.738, 2.386, 22.181], [0.918, 9.902, 16.91], [0.717, 6.123, 18.454], [10.124, 3.519, 15.745], [5.984, 3.538, 22.61], [5.653, 5.437, 14.976], [5.938, 9.534, 17.166], [9.484, 4.972, 21.079], [2.427, 2.294, 17.985], [4.245, 6.374, 20.597], [9.49, 1.096, 22.555], [0.734, 1.13, 20.598], [4.24, 7.634, 22.178], [4.088, 5.273, 16.902], [7.709, 10.66, 17.068], [9.493, 8.787, 22.608], [7.741, 9.102, 20.795], [4.242, 9.101, 20.79], [5.734, 10.336, 18.929], [5.237, 2.871, 18.049], [4.238, 2.386, 22.181], [2.511, 5.131, 18.963], [4.05, 6.481, 18.463], [9.326, 2.055, 14.562], [5.867, 3.964, 16.515], [7.807, 4.914, 16.751], [0.735, 2.387, 22.18], [2.557, 10.45, 19.005], [0.734, 3.854, 20.789], [0.737, 7.637, 22.175], [6.176, 10.156, 14.83], [1.344, 6.3, 12.574], [7.801, 0.817, 15.23], [5.994, 1.096, 22.553], [4.237, 3.848, 20.786], [2.487, 6.345, 22.54], [9.49, 10.224, 21.082], [7.733, 6.38, 20.598], [2.486, 4.967, 21.076], [7.735, 3.853, 20.791], [0.729, 6.378, 20.595], [4.098, 3.146, 15.575], [4.006, 7.628, 14.932], [7.414, 8.02, 17.28], [9.302, 9.284, 17.256], [4.31, 10.731, 16.774], [2.488, 8.784, 22.606], [0.768, 4.732, 16.999], [2.613, 3.832, 16.724], [9.739, 7.35, 17.704], [5.988, 6.345, 22.554], [2.156, 7.401, 17.773], [5.988, 8.786, 22.612], [2.659, 8.656, 16.188], [5.993, 10.22, 21.084], [7.746, 1.129, 20.6], [0.864, 0.906, 18.47], [7.882, 6.202, 18.343], [5.986, 4.971, 21.081], [-0.212, 1.912, 17.049], [9.485, 3.538, 22.608], [2.488, 1.095, 22.549], [7.739, 7.634, 22.182], [2.486, 3.536, 22.606], [-0.091, 5.275, 14.545], [9.72, 10.238, 18.927], [0.74, 9.104, 20.784], [9.484, 6.346, 22.55], [2.491, 10.22, 21.081], [4.438, 1.24, 14.773], [1.402, 2.837, 15.247], [2.648, 10.229, 14.766], [9.311, 9.811, 15.242], [9.458, 5.153, 19.012], [8.121, 6.802, 14.88], [4.789, 8.842, 12.762], [4.502, 8.138, 17.41], [0.658, 0.656, 15.09]]}, "run_times": ["melt and quench of 2 cells with the learned potential PET-MAD, 64 runs (153 atoms): 1,870 to 5,090 s each on 4 vCPUs (AMD EPYC, Intel Xeon).", "r²SCAN relaxation, 128 runs (153 atoms): 103 to 1,250 s each on 16 vCPUs (AMD EPYC, Intel Xeon).", "HSE06 single point, 4 runs (153 atoms): 381 to 768 s each on 16 vCPUs (AMD EPYC, Intel Xeon)."]}